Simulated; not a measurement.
{"material": "amorphous Al₆₈P₁₄Si₁₁B₇ oxide", "family": "silicate glasses and oxynitrides", "design": {"base": "Al", "second": "Si", "second_percent": 11, "third": "B", "third_percent": 7, "fourth": "P", "fourth_percent": 14, "nitrogen": 0}, "nominal_atomic_percent": {"Al": 25.23, "B": 2.6, "O": 62.89, "P": 5.19, "Si": 4.08}, "method": "One cell of this glass, which learned potentials quenched from the melt and DFT then relaxed. One cell's values scatter about the glass's. Springs kept the hot anions from pairing. So fast a quench leaves more disorder than a real glass has, and the composition may really crystallise or unmix. VASP then calculated the cells in r²SCAN+rVV10 at one k-point, without spin. A cell counts as relaxed if no force is over 0.15 eV/Å. A learned potential proposes how the ions follow a strain or a field, and directions in which it slides are pinned. That can leave one cell's modulus a fifth too high. The moduli are Voigt's averages, an upper bound. Neighbours are counted within 1.32 times the cation's usual distance to its three nearest anions, and their means are over the cations. The mean bond length averages each kind of bond's median. The formation energy is from the elements' crystals and molecules, whose runs had their own cutoff and k-meshes, with no correction. The electrons' responses are plain r²SCAN's. The spectrum is of independent electrons on a finer mesh, with the empty bands raised by HSE06's shift. Tauc's line is fitted where α is 30,000 to 200,000 per cm, and no gap is given where it ends well below the cells' lowest transitions. The index is at 633 nm, from ε∞ in a finite field, with that spectrum's dispersion.", "check_against_measurements": {"summary": "Against measurements on dense films and bulk glasses of oxides and oxynitrides, this method's mean error, and its root-mean-square error in a change, were: density 1% low and 5% (45 cases); Young's modulus 18% low and 21% (29 cases); index 1% high and 3% (34 cases); dielectric constant κ 3% low and 37% (76 cases); Tauc gap 13% low and 23% (31 cases, and 1 with no value). Over amorphous materials of all sorts, they were 1% high and 2% for 50 bond lengths, and 1% high and 13% for 53 coordination numbers. No formation energy or thermal conductivity was compared.", "properties": {"density": {"bar": "met", "least_change_taken_as_resolved": "12%"}, "Young's modulus": {"bar": "missed, with an error in a change of 21% (23% among films), against a bar of 11% and 64% for predicting no change", "least_change_taken_as_resolved": "26%"}, "refractive index": {"bar": "missed, with an error in a change of 4.1% among films, against a bar of 3.5% and 19% for predicting no change", "least_change_taken_as_resolved": "7%"}, "dielectric constant κ": {"bar": "missed, with an error in a change of 37% (45% among films), against a bar of 15% and 90% for predicting no change", "least_change_taken_as_resolved": "57%"}, "Tauc gap": {"bar": "missed, with an error in a change of 23%, against a bar of 9% and 39% for predicting no change", "least_change_taken_as_resolved": "26%"}, "mean bond length": {"bar": "missed, with an error in a change of 2.7% among films, against a bar of 2% and 22% for predicting no change", "least_change_taken_as_resolved": "4%"}, "mean coordination number": {"bar": "missed, with an error in a change of 13% (15% among films), against a bar of 10% and 69% for predicting no change", "least_change_taken_as_resolved": "17%"}}}, "atoms_in_the_cell": {"Al": 25, "B": 2, "O": 63, "P": 5, "Si": 5}, "density_g_per_cm3": 2.849, "youngs_modulus_gpa": 107.882, "mean_coordination": 4.297, "mean_bond_length_angstrom": 1.731, "formation_energy_ev_per_atom": -3.0, "bulk_modulus_gpa": 81.664, "shear_modulus_gpa": 42.147, "failures": [], "structure_from_the_learned_potential": {"cubic_cell_side_angstrom": 10.536, "positions_angstrom": {"Al": [[1.824, 6.64, 2.109], [2.698, 1.176, 2.437], [8.988, 6.332, 8.39], [5.939, 2.361, 8.767], [4.251, 4.858, 8.899], [2.771, 1.209, 8.022], [6.411, 1.01, 3.765], [5.578, 0.611, 1.211], [10.079, 3.914, 7.457], [6.687, 10.202, 9.576], [4.527, 9.786, 4.119], [3.996, 8.684, 8.529], [4.469, 6.889, 5.451], [0.661, 10.133, 6.519], [3.413, 4.268, 3.478], [7.565, 4.4, 9.783], [0.337, 4.391, 2.12], [5.02, 2.066, 6.196], [8.404, 9.674, 1.807], [2.371, 0.242, 10.503], [8.196, 2.03, 6.248], [6.43, 8.227, 7.251], [9.516, 0.607, 3.881], [7.624, 3.304, 2.249], [10.334, 1.792, 1.172]], "B": [[9.361, 6.607, 5.848], [3.851, 4.544, 5.96]], "O": [[5.84, 4.118, 9.159], [9.544, 7.908, 5.52], [4.345, 3.427, 5.35], [7.089, 9.064, 5.856], [5.754, 9.272, 8.476], [1.278, 9.258, 10.36], [6.939, 4.539, 1.095], [6.477, 1.956, 2.246], [0.824, 3.69, 6.076], [3.415, 5.474, 4.999], [8.48, 5.926, 5.008], [9.045, 3.508, 5.704], [9.328, 3.303, 1.817], [4.513, 6.527, 9.428], [3.078, 6.817, 0.954], [1.688, 0.935, 6.742], [0.388, 10.039, 3.546], [8.063, 0.175, 8.68], [5.609, 6.923, 1.045], [4.39, 8.125, 4.3], [9.203, 8.292, 1.154], [3.069, 2.612, 3.198], [7.895, 1.387, 4.601], [3.053, 4.218, 9.936], [5.137, 0.747, 5.039], [8.594, 4.601, 8.319], [7.216, 4.108, 3.85], [3.16, 10.254, 8.842], [6.621, 2.215, 7.001], [7.018, 6.38, 3.031], [7.702, 7.298, 7.879], [1.327, 0.856, 1.418], [0.187, 6.148, 1.396], [6.044, 5.919, 5.309], [0.962, 3.337, 0.821], [1.621, 9.022, 5.457], [3.89, 4.9, 7.228], [9.176, 0.724, 2.102], [1.999, 5.037, 2.685], [5.679, 1.087, 9.972], [9.544, 10.402, 5.725], [0.0, 2.053, 4.248], [4.792, 4.925, 2.614], [0.659, 3.986, 8.798], [10.008, 1.335, 10.086], [4.686, 7.744, 6.983], [4.306, 2.042, 7.784], [10.406, 4.502, 3.851], [4.281, 8.703, 10.436], [9.372, 2.1, 7.619], [8.357, 9.511, 3.636], [7.718, 2.59, 9.657], [6.997, 9.961, 0.764], [2.831, 10.242, 3.614], [2.305, 7.803, 8.547], [1.719, 7.993, 3.16], [9.995, 6.016, 6.879], [8.567, 6.041, 10.264], [10.478, 7.322, 9.483], [3.771, 0.604, 1.138], [0.303, 9.251, 8.0], [5.613, 10.267, 2.849], [2.092, 1.831, 9.544]], "P": [[1.05, 8.474, 9.075], [10.413, 3.428, 4.918], [4.325, 7.247, 0.231], [7.161, 5.556, 4.357], [1.597, 9.274, 3.96]], "Si": [[1.677, 3.406, 9.875], [6.011, 5.626, 1.931], [8.842, 1.523, 9.065], [9.677, 6.986, 0.432], [8.537, 9.14, 5.22]]}}, "structure_relaxed_by_dft": {"cubic_cell_side_angstrom": 10.523, "positions_angstrom": {"Al": [[1.821, 6.622, 2.123], [2.695, 1.167, 2.434], [8.979, 6.323, 8.391], [5.937, 2.36, 8.754], [4.253, 4.865, 8.892], [2.773, 1.205, 8.002], [6.406, 1.01, 3.755], [5.571, 0.612, 1.202], [10.072, 3.936, 7.438], [6.687, 10.183, 9.562], [4.527, 9.762, 4.106], [3.987, 8.658, 8.524], [4.455, 6.873, 5.442], [0.658, 10.127, 6.506], [3.406, 4.252, 3.481], [7.554, 4.392, 9.774], [0.335, 4.387, 2.113], [5.019, 2.056, 6.186], [8.389, 9.668, 1.811], [2.369, 0.247, 10.487], [8.195, 2.036, 6.238], [6.413, 8.209, 7.245], [9.511, 0.616, 3.877], [7.619, 3.297, 2.249], [10.321, 1.79, 1.169]], "B": [[9.349, 6.594, 5.852], [3.837, 4.535, 5.959]], "O": [[5.837, 4.12, 9.147], [9.53, 7.895, 5.512], [4.337, 3.417, 5.347], [7.07, 9.051, 5.854], [5.745, 9.241, 8.483], [1.269, 9.26, 10.341], [6.939, 4.535, 1.097], [6.468, 1.957, 2.237], [0.832, 3.699, 6.049], [3.401, 5.465, 4.99], [8.452, 5.913, 5.027], [9.042, 3.515, 5.702], [9.321, 3.3, 1.817], [4.492, 6.535, 9.424], [3.076, 6.809, 0.975], [1.697, 0.937, 6.714], [0.389, 10.038, 3.548], [8.053, 0.174, 8.653], [5.598, 6.912, 1.047], [4.388, 8.102, 4.285], [9.201, 8.293, 1.162], [3.052, 2.597, 3.212], [7.89, 1.396, 4.59], [3.061, 4.215, 9.932], [5.135, 0.731, 5.035], [8.59, 4.594, 8.32], [7.212, 4.094, 3.852], [3.15, 10.233, 8.816], [6.62, 2.22, 6.988], [7.014, 6.365, 3.038], [7.696, 7.282, 7.856], [1.325, 0.862, 1.412], [0.19, 6.14, 1.394], [6.023, 5.897, 5.303], [0.957, 3.336, 0.81], [1.617, 9.013, 5.449], [3.874, 4.899, 7.227], [9.167, 0.726, 2.1], [1.993, 5.016, 2.689], [5.682, 1.083, 9.953], [9.531, 10.393, 5.718], [10.521, 2.068, 4.23], [4.785, 4.91, 2.618], [0.673, 3.992, 8.773], [10.003, 1.328, 10.069], [4.67, 7.732, 6.973], [4.308, 2.035, 7.777], [10.374, 4.514, 3.839], [4.263, 8.7, 10.444], [9.375, 2.103, 7.601], [8.345, 9.502, 3.633], [7.713, 2.584, 9.643], [6.995, 9.949, 0.758], [2.83, 10.218, 3.6], [2.294, 7.781, 8.549], [1.699, 7.984, 3.155], [9.991, 5.996, 6.882], [8.554, 6.039, 10.257], [10.459, 7.325, 9.472], [3.767, 0.611, 1.129], [0.303, 9.236, 7.98], [5.609, 10.255, 2.839], [2.094, 1.829, 9.522]], "P": [[1.045, 8.468, 9.06], [10.4, 3.44, 4.902], [4.312, 7.244, 0.244], [7.149, 5.539, 4.363], [1.592, 9.263, 3.953]], "Si": [[1.682, 3.406, 9.858], [6.002, 5.615, 1.933], [8.84, 1.521, 9.044], [9.665, 6.983, 0.441], [8.522, 9.128, 5.218]]}}, "run_times": ["melt and quench on the learned potential PET-MAD-S 1.6 (with VASP's single points, to correct its pressure), 6 runs (97 to 103 atoms): 6,734 to 9,221 s each on 4 vCPUs (AMD EPYC).", "r²SCAN+rVV10 relaxation in VASP, 6 runs (97 to 103 atoms): 268 to 539 s each on 16 vCPUs (AMD EPYC).", "r²SCAN response to a field in VASP, 4 runs (97 to 103 atoms): 536 to 1,740 s each on 16 vCPUs (AMD EPYC, Intel Xeon).", "r²SCAN+rVV10 force constants in VASP, 4 runs (97 to 103 atoms): 376 to 619 s each on 16 vCPUs (AMD EPYC, Intel Xeon).", "r²SCAN+rVV10 elastic constants in VASP, 6 runs (97 to 103 atoms): 631 to 870 s each on 16 vCPUs (AMD EPYC, Intel Xeon).", "HSE06 levels in VASP, 4 runs (97 to 103 atoms): 114 to 129 s each on 16 vCPUs (AMD EPYC, Intel Xeon).", "r²SCAN optical spectrum in VASP, 4 runs (97 to 103 atoms): 539 to 1,011 s each on 16 vCPUs (AMD EPYC)."]}